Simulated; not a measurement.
{"formula": "SiO2", "space_group": "P4_32_12", "property": "Seebeck coefficient against doping and temperature", "of": {"carriers": "holes"}, "method": {"name": "Boltzmann equation at a constant relaxation time, on r²SCAN's bands with spin–orbit coupling", "program": "The DFT code and BoltzTraP2 26.3.1", "known_error": "In our only tests with gaps over 1 eV in r²SCAN, on three oxides and TiCoSb, whose gaps reach 2.2 eV, it fell short of all 14 measured coefficients, typically by a third. Our checks add no k-points between the lines that a note describes, so a value can occasionally be off by several times what they show, above all where many bands cross near an edge, as in a supercell."}, "notes": ["Each mass is that of one parabolic band with as many holes and the same conductivity or Seebeck coefficient.", "The values without an axis are for grains of all orientations side by side.", "While one sign of carrier conducts, the coefficient depends on how the relaxation time changes with energy, and not on its length. The second set of values has scattering in proportion to the density of states, which in doped crystals missed measurements by more, nearly always falling short, and sometimes had the wrong sign.", "Doping only moves the Fermi level in the static crystal's bands, which is crude at 10²¹ per cm³. Phonon drag and polarons are left out, and whether the crystal can be so doped or so heated isn't calculated.", "The remaining notes are on the crystal's structure and ground state.", "A real form can lie above another if it is made at high pressure or temperature. DFT can also misrank two forms, as r²SCAN puts rutile above anatase, and hcp Co above bcc.", "The gap in r²SCAN is typically 20 to 30% too narrow, by our tests."], "caution": "Some of these results are doubtful; see the notes after them.", "structure": {"cell": {"a": 7.527, "c": 8.645}, "sites": [["Si", "4a", 0.085, 0.085, 0], ["Si", "8b", 0.1194, 0.6749, 0.999], ["O", "8b", 0.0576, 0.3753, 0.404], ["O", "8b", 0.1191, 0.8836, 0.4521], ["O", "8b", 0.1359, 0.2057, 0.1469]], "relaxed_in": "r²SCAN", "starting_structure": "a measured one from the Crystallography Open Database"}, "values": {"net_doping_per_cm3": [1e+18, 1e+19, 1e+20, 1e+21], "seebeck_coefficient_microvolt_per_K": {"300 K": [770, 571, 372, 171], "600 K": [818, 620, 422, 223], "900 K": [860, 661, 463, 266]}, "seebeck_coefficient_with_scattering_by_density_of_states_microvolt_per_K": {"300 K": [748, 550, 352, 161], "600 K": [816, 618, 420, 223], "900 K": [863, 664, 466, 270]}, "seebeck_coefficient_by_axis_microvolt_per_K": {"a": {"300 K": [766, 567, 369, 168], "600 K": [814, 615, 417, 217], "900 K": [854, 656, 457, 260]}, "c": {"300 K": [800, 602, 403, 200], "600 K": [null, null, null, null], "900 K": [null, null, null, null]}}, "conductivity_over_relaxation_time_1e18_per_ohm_m_s": {"300 K": [0.0039, 0.039, 0.38, 3.4], "600 K": [0.0023, 0.023, 0.23, 2.1], "900 K": [0.0017, 0.017, 0.17, 1.6]}, "conductivity_over_relaxation_time_by_axis_1e18_per_ohm_m_s": {"a": {"300 K": [0.0052, 0.052, 0.51, 4.5], "600 K": [0.003, 0.029, 0.29, 2.7], "900 K": [0.0021, 0.021, 0.21, 2.0]}, "c": {"300 K": [0.0013, 0.013, 0.12, 1.2], "600 K": [null, null, null, null], "900 K": [null, null, null, null]}}, "fermi_level_below_the_valence_band_top_eV": {"300 K": [-0.18, -0.12, -0.06, 0.0], "600 K": [-0.42, -0.3, -0.18, -0.05], "900 K": [-0.66, -0.48, -0.3, -0.12]}, "conductivity_mass_in_electron_masses": {"300 K": [7.3, 7.3, 7.4, 8.3], "600 K": [12, 12, 12, 13], "900 K": [17, 17, 17, 18]}, "seebeck_mass_in_electron_masses": {"300 K": [8.5, 8.5, 8.4, 7.5], "600 K": [6.2, 6.2, 6.2, 5.8], "900 K": [5.7, 5.7, 5.7, 5.6]}, "highest_power_factor_over_relaxation_time_1e10_W_per_m_K2_s": {"300 K": 10, "600 K": 10, "900 K": 11}, "doping_at_that_power_factor_per_cm3": {"300 K": 7e+20, "600 K": 1e+21, "900 K": 1e+21}, "seebeck_coefficient_at_that_power_factor_microvolt_per_K": {"300 K": 199, "600 K": 223, "900 K": 266}, "gap_of_these_bands_eV": 6.35}, "ground_state": {"method": "r²SCAN", "program": "dft", "energy_above_hull_meV_per_atom": 11, "magnetic_order": "none"}, "notes_on_the_results": {"notes": ["The holes are so heavy that they may hop rather than move in bands, which the calculation assumes.", "The bands have a gap of 6.35 eV, against a gap of 6.36 eV without spin–orbit coupling.", "Within 0.3 eV of their top, the valence bands have maxima at X (2 valleys, shared by 2 bands), at A (one valley, 0.09 eV lower), at A (one valley, 0.11 eV lower), at A (one valley, 0.20 eV lower) and further off at other points. Valleys with a barrier of under 15 meV between them count as one. Where two bands cross, the interpolation can make the crossing look like a valley.", "The sums count the calculated bands' states within 1.2 eV of the band edges, with BoltzTraP2's limit on the Fermi function's argument (fd._FD_XMAX) set to 60. For the second set, our script finds the mean squared velocity at each energy in bins of 0.005 meV, on up to eight randomly shifted k-meshes.", "BoltzTraP2 interpolated the bands from 121 k-points that symmetry leaves distinct, and misses further points near the edges by about 4 meV. The crystal's lattice planes lie up to 8.6 Å apart, so each k-point near a band edge was put on a line of 20 across the zone, at right angles to those planes. As a check, the sums were repeated with lines of half as many, and with a Fourier series that is smoother from one line to the next, each time with other random shifts. That changes the given tables of Seebeck coefficients and conductivities by 4% or less, with a coefficient's size taken as at least 86 μV/K and at most 500. Any that it changes by over 5%, or doesn't give, is null, as is an axis's coefficient wherever its conductivity is. So is any mass or power factor that rests on one, or itself changes by over 10%, or whose best doping isn't settled.", "The highest power factor is sought among the dopings of 10¹⁷ to 10²¹ per cm³ that give the coefficient the carriers' own sign, and leave the Fermi level within 0.5 eV of the gap. At 600 and 900 K it is still rising at one of those limits.", "The remaining notes are on the crystal's structure and ground state.", "The crystal lies 11 meV per atom above another structure of this formula, a measured one (COD 9005017) in space group P3_221."]}, "run_times": {"this_property": ["r²SCAN+SOC single point with band energies, 3 runs (36 atoms, 3×3×3 k-mesh): from 4.2 min (bands at 18 k-points) to 14 min (bands at 92 k-points) on 16 vCPUs (Intel Xeon), summing to 26 min.", "BoltzTraP2, band interpolation and Boltzmann transport, 3 runs (36 atoms, 44 bands): from 40 s to 44 s (both of those: 121 irreducible k-points) on 4 vCPUs (AMD EPYC), summing to 2.1 min.", "BoltzTraP2, band interpolation and search for valleys (36 atoms, 44 bands, 35 irreducible k-points): 2 s on 4 vCPUs (AMD EPYC).", "Together these used 7.0 vCPU-hours."]}}